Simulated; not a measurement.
{"formula": "BeSe", "space_group": "P4/nmm", "property": "relaxed structure and formation energy", "method": {"name": "r²SCAN+rVV10", "program": "dft", "known_error": "On layered crystals in our tests, it missed measured formation enthalpies by 0.08 eV per atom and volumes by 1.9% on average. Its competing phases and elements may have used any of our builds. Put on one zero, their energies agreed within 0.13 meV per atom in nine of ten, but about one magnetic run in fifty ended in another state."}, "notes": ["A learned potential took the relaxation's first steps, and DFT finished it. No distortion of lower symmetry was looked for, except any that an order of spins or orbitals brings, so the crystal may be unstable against one.", "The hull is built from a list of measured and predicted phases of these elements, in the same method. Most of those were relaxed by a learned potential and then loosely by DFT, which in a few left the potential's cell as it was.", "The formation energy is relative to hcp Be and trigonal Se.", "The list of phases keeps few compounds that are far from stable, so others may well be bound, and the lowest mixture would then be lower.", "The gap in r²SCAN+rVV10 is typically 20 to 30% too narrow, by our tests."], "structure": {"origin_choice": 2, "cell": {"a": 3.632, "c": 5.658}, "sites": [["Be", "2a", 0.75, 0.25, 0], ["Se", "2c", 0.25, 0.25, 0.2362]], "relaxed_in": "r²SCAN+rVV10", "before_relaxation": {"source": "a calculated one from the Alexandria database", "space_group": "P4/nmm", "origin_choice": 2, "cell": {"a": 3.639, "c": 6.689}, "sites": [["Be", "2a", 0.75, 0.25, 0], ["Se", "2c", 0.25, 0.25, 0.2023]]}}, "values": {"formation_energy_eV_per_atom": -0.794, "energy_above_hull_meV_per_atom": 149, "cohesive_energy_eV_per_atom": 4.09, "band_gap_eV": 3.15, "gap_is_direct": true, "least_direct_gap_eV": 3.15, "density_g_per_cm3": 3.92, "volume_Å3_per_atom": 18.66, "magnetic_order": "none", "dimensions_of_bonding": 2, "is_polar": false, "nearest_neighbours_Å": {"Be–Se": 2.25}, "neighbours": {"Be": "4 Se at 2.25 Å [BeSe₄ tetrahedron]", "Se": "4 Be at 2.25 Å"}, "shortest_distances_of_other_pairs_Å": {"Be–Be": 2.57}, "lowest_mixture_of_other_formulas": [{"formula": "Be", "share_of_atoms": 0.5}, {"formula": "Se", "share_of_atoms": 0.5}], "energy_above_that_mixture_meV_per_atom": -794}, "measured": ["Measured on BeSe (adamantine, F-43m): band gap 4.3 eV (300 K).", "Measured on BeSe (F-43m): band gap 4.2 eV.", "Measured on BeSe (F-43m): cohesive energy 725 kJ/mol (heats of formation).", "Measured on BeSe (F-43m): cohesive energy 725 kJ/mol, or 3.76 eV per atom (heats of formation).", "Measured on BeSe (sphalerite, F-43m): density 4.315 g/cm³.", "Measured on BeSe (zincblende, F-43m): smallest direct gap 5.5 eV (direct gap at zone centre)."], "notes_on_the_results": {"notes": ["Through its 4 Se, Be shares edges with 4 Be, and corners with 4 Be (Be–Se–Be 107°).", "The strongest bonds, judged by their lengths, form layers, and the shortest contact between those is Se–Se at 3.94 Å.", "The crystal lies 149 meV per atom above another structure of this formula, one from the Materials Project in space group F-43m. That structure has a formation energy of −0.943 eV per atom and 17.1 Å³ per atom, and is listed with 2 atoms in its primitive cell. On its own mesh of k-points, that structure's gap is 3.0 eV in r²SCAN+rVV10. The Materials Project or the COD lists a sample in that space group.", "No moments survive from a start with parallel spins.", "The band gap is direct, at Γ."]}, "run_times": {"relaxation_and_ground_state": ["The learned potential PET-MAD, first guess at the structure, which DFT may not use (4 atoms): 14 s on 4 vCPUs (AMD EPYC).", "r²SCAN+rVV10 single point (4 atoms, 100 k-points, spin-polarised): 7 s on 4 vCPUs (AMD EPYC).", "r²SCAN+rVV10 relaxation, 3 runs (4 atoms): from 6 s (128 k-points, 3 steps) to 10 s (100 k-points, 8 steps) on 4 vCPUs (AMD EPYC), summing to 23 s.", "r²SCAN+rVV10 single point with band energies, 2 runs (4 atoms, 128 k-points): 5 s (bands at 3 k-points) and 6 s (bands at 88 k-points) on 4 vCPUs (AMD EPYC).", "Together these used 3.7 vCPU-minutes."]}}